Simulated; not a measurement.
{"formula": "Na2TlScI6", "space_group": "R3", "property": "relaxed structure and formation energy", "method": {"name": "r²SCAN+rVV10", "program": "our DFT code"}, "notes": ["A learned potential took the relaxation's first steps, and DFT finished it. No distortion of lower symmetry was looked for, except any that an order of spins or orbitals brings, so the crystal may be unstable against one.", "The values with spin–orbit coupling rest on a further run, with no atom moved. All the others leave it out. In our tests on six compounds, our DFT code and VASP differed by 0.01 eV per atom on average in the coupling's effect on the formation energy.", "The hull is built from a list of measured and predicted phases of these elements, in the same method. Most of those were relaxed by a learned potential and then loosely by DFT, which in a few left the potential's cell as it was.", "In our tests the cohesive energies of 22 transition metals missed by 0.4 eV per atom on average, and a compound carries its elements' errors in proportion.", "Without spin–orbit coupling, which lowers free atoms of Tl, Pb, Bi and Po, the cohesive energy is too high.", "A label such as Na1 counts that element's sites, in the structure's order.", "The formation energy is relative to bcc Na, hcp Tl, hcp Sc (ferromagnetic in r²SCAN+rVV10, unlike the real metal; the moments lower that metal by about 40 meV per Sc atom) and solid I₂.", "Our list of phases has no other structure of this formula, so none was compared.", "The gap of a halide in r²SCAN+rVV10 is typically 25 to 35% too narrow, by our tests.", "With spin–orbit coupling a gap in r²SCAN+rVV10 is usually too narrow, so it needn't be nearer the real one than the gap without."], "values": {"formation_energy_eV_per_atom": -1.265, "energy_above_hull_meV_per_atom": 45, "cohesive_energy_eV_per_atom": 3.02, "band_gap_eV": 2.35, "gap_is_direct": false, "least_direct_gap_eV": 2.46, "density_g_per_cm3": 4.57, "volume_Å3_per_atom": 38.42, "magnetic_order": "none", "formation_energy_with_spin_orbit_eV_per_atom": -1.235, "band_gap_with_spin_orbit_eV": 2.19, "least_direct_gap_with_spin_orbit_eV": 2.3, "dimensions_of_bonding": 3, "is_polar": true, "nearest_neighbours_Å": {"Sc–I": 2.89, "Na–I": 3.12, "Tl–I": 3.35}, "neighbours": {"Na1": "6 I (3 at 3.12 and 3 at 3.20 Å) [NaI₆ octahedron, angles 79 to 95°]", "Na2": "6 I (3 at 3.15 and 3 at 3.24 Å) [NaI₆ octahedron, angles 77 to 98°]", "Tl": "6 I (3 at 3.35 and 3 at 3.53 Å) [TlI₆ octahedron, angles 84 to 99°]", "Sc": "6 I (3 at 2.89 and 3 at 2.91 Å) [ScI₆ octahedron]", "I1": "1 Sc at 2.89 Å, 2 Na at 3.15 and 3.20 Å and 1 Tl at 3.53 Å", "I2": "1 Sc at 2.91 Å, 2 Na at 3.12 and 3.24 Å and 1 Tl at 3.35 Å"}, "shortest_distances_of_other_pairs_Å": {"Na–Tl": 3.92}, "lowest_mixture_of_other_formulas": [{"formula": "NaI", "space_group": "Fm-3m", "share_of_atoms": 0.4, "formation_energy_eV_per_atom": -1.472, "structure_is_from": "the Materials Project"}, {"formula": "Tl3ScI6", "space_group": "P2_1/c", "share_of_atoms": 0.333, "formation_energy_eV_per_atom": -1.013, "structure_is_by_analogy": true}, {"formula": "ScI3", "space_group": "R-3", "share_of_atoms": 0.267, "formation_energy_eV_per_atom": -1.437, "structure_is_by_analogy": true}], "energy_above_that_mixture_meV_per_atom": 45}, "structure": {"cell": {"a": 7.832, "c": 21.697}, "sites": [["Na", "3a", 0, 0, 0], ["Na", "3a", 0, 0, 0.4841], ["Tl", "3a", 0, 0, 0.1807], ["Sc", "3a", 0, 0, 0.6693], ["I", "9b", -0.0007, 0.3063, 0.7437], ["I", "9b", 0.0292, 0.7197, 0.5882]], "relaxed_in": "r²SCAN+rVV10", "before_relaxation": {"source": "a calculated one from the Alexandria database", "space_group": "R3", "cell": {"a": 8.029, "c": 22.015}, "sites": [["Na", "3a", 0, 0, 0], ["Na", "3a", 0, 0, 0.4848], ["Tl", "3a", 0, 0, 0.1858], ["Sc", "3a", 0, 0, 0.6734], ["I", "9b", 0.0062, 0.3053, 0.7464], ["I", "9b", 0.0238, 0.7234, 0.5922]]}}, "notes_on_the_results": {"notes": ["Through its 6 I, Na1 shares a face with 1 Tl, edges with 3 Sc, and corners with 6 Na (Na–I–Na 123 to 142°) and 3 Tl. Through its 6 I, Na2 shares a face with 1 Sc, edges with 3 Tl, and corners with 6 Na (Na–I–Na 123 to 142°) and 3 Sc. Through its 6 I, Tl shares a face with 1 Na, edges with 3 Na, and corners with 3 Na and 6 Sc. Through its 6 I, Sc shares a face with 1 Na, edges with 3 Na, and corners with 3 Na and 6 Tl.", "No moments survive from a start with parallel spins.", "The band gap is indirect, from a point near k = (0.26, −0.07, 0.17) to the zone-boundary point k = (0.5, 0, 0.5). At their nearest, the two edges' k-points lie 0.28 Å⁻¹ apart. The least direct gap lies at a point near k = (0.29, −0.04, 0.2). Here k is in the reciprocal axes of the conventional cell."], "on_the_method": {"known_error": "On compounds with a large volume per atom in our tests, it missed measured formation enthalpies by 0.06 eV per atom and volumes by 1.7% on average. Its competing phases and elements may have used any of our builds. Put on one zero, their energies agreed within 0.13 meV per atom in nine of ten, but about one magnetic run in fifty ended in another state."}}, "run_times": {"relaxation_and_ground_state": ["The learned potential PET-MAD, first guess at the structure, which DFT may not use (10 atoms): 12 s on 4 vCPUs (AMD EPYC).", "Our DFT code, r²SCAN+rVV10 single point, 2 runs (10 atoms): 9 s (16 k-points) and 20 s (25 k-points, spin-polarised) on 4 vCPUs (Intel Xeon).", "Our DFT code, r²SCAN+rVV10 relaxation (10 atoms, 25 k-points, 7 steps): 42 s on 4 vCPUs (Intel Xeon).", "Our DFT code, r²SCAN+rVV10 relaxation (10 atoms, 100 k-points, 2 steps): 11 s on 16 vCPUs (Intel Xeon).", "Our DFT code, r²SCAN+rVV10 single point with band energies, 3 runs (10 atoms, 3×3×3 k-mesh): from 6 s (bands at 54 k-points) to 14 s (bands at 53 k-points) on 16 vCPUs, summing to 32 s.", "Our DFT code, r²SCAN+rVV10+SOC single point with band energies, 2 runs (10 atoms, 16 k-points): 9 s (bands at 12 k-points) and 20 s (with a search for the band edges over many further k-points) on 16 vCPUs.", "Together these used 25 vCPU-minutes."]}}